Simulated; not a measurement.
{"formula": "Sc3MoO7", "space_group": "C222_1", "property": "surface energy and band edges", "of": {"face": "(0 0 1)", "terminations": ["Sc2O3, with O at 1.45 Å beneath it as cut", "O, with O at 0.10 Å and ScMo at 0.31 Å beneath it as cut"]}, "method": {"name": "r²SCAN+U (U = 2.7 eV on Mo) on a slab", "program": "dft"}, "notes": ["Those differ slightly, which adds to the error of any difference between the runs, and can by itself fail a check.", "The cut breaks 16.8 Sc–O (2.09 to 2.30 Å) and 2.8 Mo–O (1.96 Å) bonds per nm², for the two new faces together.", "The slab's two sides differ, so its energy and stress are their means, and any pair of numbers is in the order of the terminations.", "In the slab's middle, the orbitals that have a U started from the crystal's own filling. Near its faces they went on from a thinner slab's, which had started from that too. The free atoms were slightly shaken. The outer ions' other fillings weren't searched, and one may lie lower.", "The slab is bare and stoichiometric. A learned potential (PET-OMat) chose its cut and starting positions, from which r²SCAN+U relaxed it, with its middle held.", "The remaining notes are on the crystal's structure and ground state.", "The gap in r²SCAN+U may be too narrow, but a U on Mo or W can also open a gap in a crystal that is really a metal.", "r²SCAN+U can choose the wrong magnetic order, or give one to a crystal that really has none.", "A U can give moments to a compound with one d electron that really has none, as it does the metal SrVO₃, and VO₂, whose ions really pair."], "caution": "Some of these results are doubtful; see the notes after them.", "structure": {"cell": {"a": 7.177, "b": 9.969, "c": 7.013}, "sites": [["Sc", "4a", 0.0437, 0, 0], ["Sc", "8c", 0.2298, 0.2653, 0.7571], ["Mo", "4a", 0.5055, 0, 0], ["O", "4b", 0, 0.1299, 0.25], ["O", "4b", 0, 0.5872, 0.25], ["O", "4b", 0, 0.8596, 0.25], ["O", "8c", 0.188, 0.3685, 0.0436], ["O", "8c", 0.2114, 0.3763, 0.4702]], "relaxed_in": "r²SCAN+U (U = 2.7 eV on Mo)", "starting_structure": "a calculated one from the Alexandria database", "slab": {"atoms": 66, "thickness_A": 21.0, "surface_cell": {"a": 6.14, "b": 6.14, "gamma": 108.5}}}, "values": {"mean_surface_energy_J_per_m2": null, "ionisation_energy_eV": null, "electron_affinity_eV": null}, "ground_state": {"method": "r²SCAN+U", "program": "dft", "energy_above_hull_meV_per_atom": 78, "magnetic_order": "ferromagnetic", "kind_of_order_is_decided_in_this_method": false}, "notes_on_the_results": {"notes": ["The slab, or the cell that it's set against, may not have kept the crystal's state of spins and orbitals. More than 3.5 Å below the face, neighbouring atoms move 0.6 Å against each other as the slab relaxes, so it may no longer be a piece of this crystal. So its figures are unreliable, and none is given as a value.", "The remaining notes are on the crystal's structure and ground state.", "The magnetic order is undecided, since the lowest states are too close to rank with confidence.", "The gap depends on the order: in r²SCAN+U and on the same k-points, another state, with opposed spins and no net moment, has a gap that is 0.27 eV wider."], "on_the_method": {"known_error": "None applies, since it gives no value."}}, "run_times": {"this_property": ["The learned potential PET-OMat, first guess at the structure, which DFT may not use (22 atoms): 14 s on 4 vCPUs (Intel Xeon).", "The learned potential PET-OMat, screening and relaxations of candidate slabs, 4 runs: from 4.0 min (at most 200 atoms, 2 faces) to 12 min (at most 96 atoms, 12 faces) on 16 vCPUs, summing to 28 min.", "r²SCAN+U relaxation in a fixed cell, 9 runs (spin-polarised): from 28 s (22 atoms, 54 k-points, 5 steps) to 6.3 min (88 atoms, 6 k-points, cell with vacuum, 15 steps) on 16 vCPUs (AMD EPYC), summing to 21 min.", "r²SCAN+U single point, 3 runs (22 atoms, spin-polarised): from 37 s (54 k-points) to 45 s (60 k-points) on 4 vCPUs (AMD EPYC), summing to 2.0 min.", "r²SCAN+U single point, 12 runs (spin-polarised): from 24 s (44 atoms, 36 k-points) to 3.6 min (88 atoms, 12 k-points, cell with vacuum) on 16 vCPUs, summing to 17 min.", "r²SCAN+U single point with band energies, 2 runs (66 atoms, bands at 20 k-points, spin-polarised, cell with vacuum): 2.0 min (16 k-points) and 2.6 min (20 k-points) on 16 vCPUs (AMD EPYC).", "r²SCAN+U single point with band energies (22 atoms, 32 k-points, bands at 1 k-point, spin-polarised): 23 s on 4 vCPUs (AMD EPYC).", "HSE06 single point with band energies (22 atoms, 32 k-points, bands at 1 k-point, spin-polarised): 92 s on 16 vCPUs (AMD EPYC).", "PBEsol+U single point, 2 runs (22 atoms, 8 k-points, spin-polarised): 9 to 10 s each on 4 vCPUs (Intel Xeon).", "PBEsol+U search for the lowest filling of the orbitals (22 atoms, 8 k-points, spin-polarised, light settings): 67 s on 4 vCPUs (Intel Xeon).", "HSE06 single point with band energies (22 atoms, 32 k-points, bands at 1 k-point, spin-polarised): 2.6 min on 16 vCPUs (AMD EPYC).", "HSE06 single point (44 atoms, 9 k-points, spin-polarised, cell with vacuum): 38 min on 16 vCPUs (AMD EPYC).", "r²SCAN+U single point, 2 runs (132 atoms, spin-polarised, cell with vacuum): 40 min (9 k-points) and 3.7 h (48 k-points) on 32 vCPUs.", "Together these used 171 vCPU-hours.", "These runs were for 4 cuts of its faces together."]}}